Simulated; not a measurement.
{"formula": "BaAu2SiSe4", "space_group": "I222", "property": "piezoelectric response", "method": {"name": "r²SCAN+rVV10, from the Berry phases and stresses of strained cells, the Born charges and the vibrations at Γ, at 0 K, with the response to a field in r²SCAN", "program": "dft", "known_error": "In our tests of r²SCAN on three crystals like wurtzite, d₃₃ was 2 to 20% from the measured one, and a soft crystal's coefficients, or those whose electrons' and atoms' parts largely cancel, can be much further off."}, "notes": ["The coefficients are the independent ones of one domain, in Voigt's notation, with x along a and y in the plane of a and b. e is for a held strain, and d for a free crystal. Both change sign in the inverted crystal.", "The values leave out spin–orbit coupling."], "caution": "Some of these results are doubtful; see the notes after them.", "values": {"largest_longitudinal_e_C_per_m2": null, "largest_longitudinal_d_pC_per_N": null, "largest_shear_d_pC_per_N": null, "size_of_hydrostatic_d_pC_per_N": null, "largest_longitudinal_g_mV_m_per_N": null, "largest_thickness_coupling_k2_percent": null, "largest_shear_thickness_coupling_k2_percent": null, "largest_clamped_film_e31f_C_per_m2": null, "largest_harvesting_figure_GPa": null, "e_C_per_m2": null, "d_pC_per_N": null}, "structure": {"cell": {"a": 6.599, "b": 7.921, "c": 8.252}, "sites": [["Ba", "2a", 0, 0, 0], ["Au", "4j", 0, 0.5, 0.1762], ["Si", "2c", 0, 0, 0.5], ["Se", "8k", 0.1929, 0.1739, 0.6605]], "relaxed_in": "r²SCAN+rVV10", "starting_structure": "a calculated one, made by putting other elements into a structure from the Materials Project or the Crystallography Open Database and relaxing it with the learned potential PET-OMat"}, "ground_state": {"method": "r²SCAN+rVV10", "program": "dft", "energy_above_hull_meV_per_atom": 26, "magnetic_order": "none"}, "notes_on_the_results": {"notes": ["The numbers that follow are only as calculated, and are too unsure to count as results. A small error in the forces would change the coefficients e by more than a quarter, mostly through the vibration at 28 cm⁻¹. That vibration's kinetic energy is 50% Ba, 30% Se and 19% Au.", "Piezoelectric stress coefficients, with x along a and y in the plane of a and b: e₁₄ = 0.21, e₂₅ = −0.13 and e₃₆ = −0.07 C/m². Strain coefficients, for a free crystal, as calculated but too unsure to count: d₁₄ = 41.6, d₂₅ = −10.8 and d₃₆ = −3.7 pC/N.", "Elastic constants, with the atoms free and no field: C₁₁ = 83.1, C₁₂ = 35.7, C₁₃ = 21.0, C₂₂ = 37.1, C₂₃ = 25.8, C₃₃ = 46.4, C₄₄ = 5.1, C₅₅ = 12.4 and C₆₆ = 18.8 GPa.", "The longitudinal e is largest in size along (x, y, z) = (0.58, 0.58, 0.58), at 0.00 C/m². Of that, −0.23 comes from the electrons with the atoms held, and +0.23 from the atoms' shifts, to which the vibration at 28 cm⁻¹ (50% Ba, 30% Se and 19% Au, by kinetic energy) gives +0.17.", "A plate's most nearly longitudinal thickness vibration has a coupling k² of under 0.1%, however the plate is cut. A shear thickness vibration's k² is up to 0.7%, with the normal along (x, y, z) = (0.00, 0.63, 0.78). Its motion is along (x, y, z) = (1.00, 0.00, 0.00), with an e of 0.10 C/m² in size and a stiffness at zero field of 14.9 GPa. The static permittivity along that normal is 11.3.", "A clamped film's transverse coefficient e₃₁,f is too unsure to count as a result, since a small error in the forces would change it by more than a quarter.", "The strain coefficients d are too unsure to count one by one, since together they would change by more than a quarter with C₁₁, C₂₂, … C₆₆ each 1 GPa stiffer and the vibrations stiffer by their likely error. Most of that change comes from the vibrations, the lowest of which is at 28 cm⁻¹. So stiffened, the largest longitudinal d would be 1.3 pC/N, a plate's largest voltage coefficient g would be 11.8 mV m/N and the largest shear coefficient would be 19.5 pC/N. The crystal isn't polar, so an equal pressure on all sides gives no polarisation.", "Those oversensitive figures came out as follows: e₃₁,f 0.21 C/m², e₃₁,f²/ε 0.4 GPa, the largest longitudinal d 5.2 pC/N, a plate's largest g 46.2 mV m/N and the largest shear coefficient 41.6 pC/N.", "The electrons' and the atoms' parts largely cancel, so e and the figures that follow from it are rough.", "The remaining notes are on the crystal's structure and ground state.", "At its size, the gap in r²SCAN+rVV10 is typically 20 to 40% too narrow, by our tests, and can be under half the real one."]}, "run_times": {"this_property": ["r²SCAN+rVV10 finite-difference Γ-point phonons with their ground state (8 atoms, 96 k-points): 2.3 min on 4 vCPUs (Intel Xeon 6975P-C).", "r²SCAN+rVV10 finite-difference Γ-point phonons with their ground state (8 atoms, 384 k-points): 2.2 min on 16 vCPUs (AMD EPYC).", "r²SCAN DFPT permittivity and Born charges with their ground state (8 atoms, 96 k-points, further k-points of its own for the field's response): 1.8 min on 4 vCPUs (Intel Xeon 6975P-C).", "r²SCAN+rVV10 single point with Berry-phase polarisation, 7 runs (8 atoms, 5×5×5 k-mesh): 26 to 39 s each on 4 vCPUs (Intel Xeon), summing to 4.2 min.", "Together these used 68 vCPU-minutes."]}}